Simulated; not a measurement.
{"formula": "LaAcSn6", "space_group": "P4/mmm", "property": "optical response and colour of a metal", "method": {"name": "r²SCAN", "program": "dft", "known_error": "In our tests on 21 metals, its reflectance near 633 nm missed the measured one by 4 percentage points in the median, but by 19 to 28 in copper, TiN and AuAl₂, and in an earlier test by 38 in VN."}, "notes": ["The spectrum is that of independent particles, without local fields or spin–orbit coupling. The free electrons' damping isn't calculated, but taken as 0.1 eV. The transitions between bands are smeared by 0.1 eV, and their lifetimes, which would smooth peaks and dips, are left out.", "A reflectance is a flat surface's at normal incidence, and the colour is that of its mirror reflection in daylight. They and ε are means over polarisations. The film is free-standing and has that mean ε, and the sunlight is AM1.5G. The sphere is far smaller than the wavelength, and a value for a range is a mean over photon energy.", "r²SCAN misplaces the f levels of La, so the transitions from or to them are unreliable.", "The lowest plasmon is taken as the first energy at which ε₁ rises through zero with an ε₂ under 2, or under 5 if that zero is sharp. The strongest peak of energy loss can lie far higher. Over 8 eV ε₁ often grazes zero, so the plasmon can be many eV wide, and another zero could have counted. Its energy hasn't been tested against measurement.", "The remaining notes are on the crystal's structure and ground state.", "r²SCAN puts grey tin, the reference for Sn, about 0.1 eV per atom too far below white tin, the metal (against the real difference in Mehl et al., arXiv:2010.07168). So a metal's formation energy can be about 0.1 eV too high for each Sn atom, as our fit to measured intermetallics also finds, with a wide scatter. That changes its energy above the hull only where elemental Sn is a competing phase."], "values": {"unscreened_plasma_energy_of_free_electrons_eV": 6.81, "polarisation_of_plasmon_and_onset": "none, as they are those of the mean ε", "lowest_plasmon_eV": 13.61, "interband_onset_eV": null, "reflectance_percent": {"450 nm": 68, "550 nm": 70, "633 nm": 73, "650 nm": 73}, "permittivity_at_633_nm": {"ε1": -17, "ε2": 20}, "interband_ε2": {"0.5 eV": 87, "0.75 eV": 41, "1 eV": 44, "1.25 eV": 37, "1.5 eV": 30, "2 eV": 19, "3 eV": 11, "5 eV": 6.0}, "plasmonic_quality_−ε1/ε2_at_633_nm": 0.86, "colour_CIELAB": {"L*": 87, "a*": 1, "b*": 2, "C*": 2}, "sunlight_absorbed_by_an_opaque_piece_percent": 24, "daylight_through_a_10_nm_film_percent": 21, "width_of_hyperbolic_range_eV": 0.0, "absorption_of_a_small_sphere_in_water_um2_per_um3": {"400 to 700 nm": 13, "700 to 1350 nm": 2.8}, "mean_interband_ε2_from_800_to_2500_nm": 43}, "structure": {"cell": {"a": 4.864, "c": 9.687}, "sites": [["La", "1a", 0, 0, 0], ["Ac", "1b", 0, 0, 0.5], ["Sn", "1c", 0.5, 0.5, 0], ["Sn", "1d", 0.5, 0.5, 0.5], ["Sn", "4i", 0, 0.5, 0.2443]], "relaxed_in": "r²SCAN", "starting_structure": "a calculated one from the Alexandria database"}, "ground_state": {"method": "r²SCAN", "program": "dft", "energy_above_hull_meV_per_atom": 8, "magnetic_order": "none"}, "notes_on_the_results": {"notes": ["The free electrons' plasma energy is 6.81 eV (6.8 across c and 6.9 along c). With the transitions between bands, the lowest plasmon lies at 13.61 eV, where the mean ε₁ rises through zero and ε₂, with the free electrons' part, is 0.22.", "The mean ε₂ of the transitions between bands is already over 1 at 0.3 eV, the lowest energy that is looked at, so no onset is given. A clear window, in which it stays under 1 just above the plasmon, is looked for only where the plasmon lies under 5 eV.", "The absorption of a small sphere of it in water has no strong, clear peak between 0.5 and 5 eV, but rises to 89 μm² per μm³ by 5 eV. The sphere's plasmon needs ε₁ near −3.5 and a small ε₂."]}, "run_times": {"this_property": ["r²SCAN single point with independent-particle optics (8 atoms, 294 k-points, 87 empty bands, k·p interpolation between the k-points): 28 min on 4 vCPUs (AMD EPYC)."]}}